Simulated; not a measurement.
{"formula": "Ni21Ga2B6", "space_group": "Fm-3m", "property": "electric field gradients and quadrupole couplings", "method": {"name": "r²SCAN", "program": "our DFT code", "known_error": "In our tests on 74 crystals, none a known magnet or with a U, 83 quadrupole couplings lay typically 10% from the measured ones, but small ones can be far off, and in four salts with nearly degenerate d orbitals Fe's Mössbauer splittings were mostly 1.6 to 3 times too large."}, "notes": ["The gradients are for atoms at rest. Vzz is the tensor's principal value of largest size. A coupling is the size of eQVzz/h, for the isotope's tabulated quadrupole moment Q (Stone, IAEA, INDC(NDS)-0833, 2021). A site's number counts its element's sites in the structure's order.", "The gradients are those of the magnetic state, whose order, uneven filling of the orbitals or slight distortion can give a site a gradient or an asymmetry that the structure's symmetry forbids. Where it makes a site's atoms differ, the largest is given. An NQR line leaves out the hyperfine field of that order, which would split it.", "The remaining notes are on the crystal's structure and ground state.", "r²SCAN can give a metal moments that are too large, or that the real one lacks, and can choose the wrong order."], "caution": "Some of these results are doubtful; see the notes after them.", "structure": {"cell": {"a": 10.372}, "sites": [["Ni", "4a", 0, 0, 0], ["Ni", "32f", 0.3823, 0.3823, 0.3823], ["Ni", "48h", 0, 0.1686, 0.1686], ["Ga", "8c", 0.25, 0.25, 0.25], ["B", "24e", 0.2739, 0, 0]], "relaxed_in": "r²SCAN", "starting_structure": "a calculated one from the Materials Project"}, "values": {"sites": {"Ni1": {"Vzz_1e21_V_per_m2": 0.0}, "Ni2": {"Vzz_1e21_V_per_m2": 1.13, "asymmetry": 0.0, "isotope": "61Ni", "quadrupole_coupling_size_MHz": 4.44, "highest_NQR_line_MHz": 2.22}, "Ni3": {"Vzz_1e21_V_per_m2": 1.08, "asymmetry": 0.95, "isotope": "61Ni", "quadrupole_coupling_size_MHz": 4.23, "highest_NQR_line_MHz": 2.41}, "Ga": {"Vzz_1e21_V_per_m2": 0.0}, "B": {"Vzz_1e21_V_per_m2": 0.25, "asymmetry": 0.0, "Vzz_axis": "along ⟨100⟩", "isotope": "11B", "quadrupole_coupling_size_MHz": 0.246, "highest_NQR_line_MHz": 0.123}}}, "ground_state": {"method": "r²SCAN", "program": "our DFT code", "energy_above_hull_meV_per_atom": 0, "magnetic_order": "ferromagnetic"}, "notes_on_the_results": {"notes": ["Among the atoms of B, Vzz lies along 3 different directions.", "By Löwdin's projections, B's p orbital along the axis of Vzz holds 0.95 electrons, and the two across it 0.98 each on average. These counts move charge from anions to cations, so they compare only between sites with like neighbours, and to about 0.03 electron. In our tests an imbalance of under 0.2 electron followed the gradient poorly.", "The gradient at Ni2 and Ni3 is less sure than the known error says. In our repeats of gradients over 0.3 × 10²¹ V/m² that passed our other checks, our DFT code's and VASP's sizes differed by over a quarter at 17 of 48 sites of Ni and 12 of 44 of Ir, against 4% of all others.", "At Ni2 and Ni3, a coarser mesh of k-points may change the gradient by up to a quarter, or by 0.04 × 10²¹ V/m² where it is small.", "Where the asymmetry is near 1, Vzz's sign and axis say little."]}, "run_times": {"this_property": ["Our DFT code, r²SCAN single point with electric field gradients, 2 runs (29 atoms, spin-polarised): 32 s (7×7×7 k-mesh) and 33 s (6×6×6 k-mesh) on 16 vCPUs (AMD EPYC).", "Our DFT code, r²SCAN single point (29 atoms, 8×8×8 k-mesh, spin-polarised): 98 s on 16 vCPUs (AMD EPYC).", "Together these used 43 vCPU-minutes."]}}